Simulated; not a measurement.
{"formula": "La3Pd4Ga7", "space_group": "C2/m", "property": "optical response and colour of a metal", "method": {"name": "r²SCAN", "program": "dft", "known_error": "In our tests on 21 metals, its reflectance near 633 nm missed the measured one by 4 percentage points in the median, but by 19 to 28 in copper, TiN and AuAl₂, and in an earlier test by 38 in VN."}, "notes": ["The spectrum is that of independent particles, without local fields or spin–orbit coupling. The free electrons' damping isn't calculated, but taken as 0.1 eV. The transitions between bands are smeared by 0.1 eV, and their lifetimes, which would smooth peaks and dips, are left out.", "A reflectance is a flat surface's at normal incidence, and the colour is that of its mirror reflection in daylight. They and ε are means over polarisations. The film is free-standing and has that mean ε, and the sunlight is AM1.5G. The sphere is far smaller than the wavelength, and a value for a range is a mean over photon energy.", "r²SCAN misplaces the f levels of La, so the transitions from or to them are unreliable.", "The lowest plasmon is taken as the first energy at which ε₁ rises through zero with an ε₂ under 2, or under 5 if that zero is sharp. The strongest peak of energy loss can lie far higher. Over 8 eV ε₁ often grazes zero, so the plasmon can be many eV wide, and another zero could have counted. Its energy hasn't been tested against measurement."], "values": {"unscreened_plasma_energy_of_free_electrons_eV": 2.99, "least_unscreened_plasma_energy_over_polarisations_eV": 2.38, "polarisation_of_plasmon_and_onset": "in the direction in which the crystal conducts best", "lowest_plasmon_eV": 13.17, "interband_onset_eV": null, "reflectance_percent": {"450 nm": 55, "550 nm": 62, "633 nm": 65, "650 nm": 65}, "permittivity_at_633_nm": {"ε1": -10, "ε2": 23}, "interband_ε2": {"0.5 eV": 82, "0.75 eV": 59, "1 eV": 49, "1.25 eV": 40, "1.5 eV": 36, "2 eV": 22, "3 eV": 10, "5 eV": 7.6}, "plasmonic_quality_−ε1/ε2_at_633_nm": 0.45, "colour_CIELAB": {"L*": 83, "a*": 0, "b*": 6, "C*": 6}, "sunlight_absorbed_by_an_opaque_piece_percent": 36, "daylight_through_a_10_nm_film_percent": 23, "width_of_hyperbolic_range_eV": 0.0, "absorption_of_a_small_sphere_in_water_um2_per_um3": {"400 to 700 nm": 18, "700 to 1350 nm": 3.9}, "mean_interband_ε2_from_800_to_2500_nm": 50}, "structure": {"cell": {"a": 15.885, "b": 4.453, "c": 9.346, "beta": 123.55}, "sites": [["La", "2a", 0, 0, 0], ["La", "4i", 0.3088, 0, 0.306], ["Pd", "4i", 0.1236, 0, 0.8545], ["Pd", "4i", 0.3426, 0, 0.7098], ["Ga", "2c", 0, 0, 0.5], ["Ga", "4i", 0.1509, 0, 0.4256], ["Ga", "4i", 0.325, 0, 0.9707], ["Ga", "4i", 0.501, 0, 0.7132]], "relaxed_in": "r²SCAN", "starting_structure": "a guess, made by putting other elements into a known structure and scaling its cell"}, "ground_state": {"method": "r²SCAN", "program": "dft", "energy_above_hull_meV_per_atom": 61, "magnetic_order": "none"}, "notes_on_the_results": {"notes": ["The free electrons' plasma energy is 2.99 eV (3.5 along b, 2.9 perpendicular to the bc plane and 2.4 along c). The plasmon is given for light polarised in the direction in which the crystal conducts best. That polarisation's ε₁ first rises through zero at 1.31 eV, but with an ε₂ of 36 that is too damped to count as a plasmon. The lowest zero that is sharp, or has little loss, is the plasmon at 13.17 eV.", "For light polarised in the direction in which the crystal conducts best, the ε₂ of the transitions between bands is already over 1 at 0.3 eV, the lowest energy that is looked at, so no onset is given. A clear window, in which it stays under 1 just above the plasmon, is looked for only where the plasmon lies under 5 eV.", "At 633 nm, depending on the polarisation, the reflectance runs from 63 to 68%, a contrast of 5 points.", "The absorption of a small sphere of it in water has no strong, clear peak between 0.5 and 5 eV, but rises to 67 μm² per μm³ by 5 eV. The sphere's plasmon needs ε₁ near −3.5 and a small ε₂.", "From 0.31 eV to 1.16 eV, ε₁ is negative for one polarisation and positive for another, and that is the widest of several such stretches. But to count as hyperbolic it has to be larger in size than ε₂ in both, and no such range is 0.05 eV wide. Within that stretch it comes nearest at 0.88 eV, where ε is −13 + 53i at 62° from c and 16 + 61i at 28° from a."]}, "run_times": {"this_property": ["r²SCAN single point with independent-particle optics (14 atoms, 240 k-points, 236 bands, k·p interpolation between the k-points): 1.7 min on 16 vCPUs (Intel Xeon)."]}}